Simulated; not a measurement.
{"formula": "Rb2HI", "space_group": "R-3m", "property": "spin–orbit splittings at the band edges", "method": {"name": "r²SCAN with spin–orbit coupling", "program": "dft", "known_error": "In our tests on 11 semiconductors with no atom heavier than tellurium, r²SCAN's split-off energies were typically 5% under the measured ones (in Carrier and Wei, arXiv:cond-mat/0403409), while its gaps are usually too narrow, and its spin splittings have had only one test against measurement (Sakano et al., arXiv:1205.3005)."}, "notes": ["The bands, and so the gap, were made self-consistent with spin–orbit coupling, with no atom moved.", "The crystal has an inversion, which with time reversal keeps every level twofold, so no band's spins are split.", "Coordinates of k are in the reciprocal axes of the conventional cell.", "The remaining notes are on the crystal's structure and ground state.", "The gap in r²SCAN+rVV10 is typically 20 to 30% too narrow, by our tests."], "structure": {"cell": {"a": 4.689, "c": 23.512}, "sites": [["Rb", "6c", 0, 0, 0.2662], ["H", "3a", 0, 0, 0], ["I", "3b", 0, 0, 0.5]], "relaxed_in": "r²SCAN+rVV10", "starting_structure": "a calculated one from the Alexandria database"}, "values": {"r²SCAN_gap_without_the_coupling_eV": 3.87, "r²SCAN_gap_with_the_coupling_eV": 3.87, "valence_top_at": "near k = (0.33, 0.33, 0)", "conduction_bottom_at": "zone-boundary point k = (0, 0, 1.5)", "valence_spin_splitting_meV": 0, "valence_spin_splitting_coefficient_α_eV_Å": 0, "conduction_spin_splitting_meV": 0, "conduction_spin_splitting_coefficient_α_eV_Å": 0}, "ground_state": {"method": "r²SCAN+rVV10", "program": "dft", "energy_above_hull_meV_per_atom": 45, "magnetic_order": "none"}, "notes_on_the_results": {"notes": ["Without the coupling, neither edge is a threefold level that lies clear of the other bands, so no split-off energy is given."]}, "run_times": {"this_property": ["r²SCAN single point, 2 runs (4 atoms): 6 s (64 k-points) and 6 s (256 k-points) on 4 vCPUs (Intel Xeon).", "r²SCAN single point with band energies, 2 runs (4 atoms, 64 k-points): 5 s (bands at 20 k-points) and 7 s (bands at 49 k-points) on 4 vCPUs (Intel Xeon).", "r²SCAN+SOC single point with band energies (4 atoms, 64 k-points, with a search for the band edges over many further k-points): 6 s on 16 vCPUs (Intel Xeon).", "Together these used 3.2 vCPU-minutes."]}}